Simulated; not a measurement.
{"formula": "Ag", "space_group": "Fm-3m", "property": "relaxed structure and ground state", "method": {"name": "rVV10", "program": "VASP 6.6.1", "in_general": "The crystal is relaxed with density functional theory in VASP, a plane-wave PAW code, using rVV10, a nonlocal van der Waals functional, with spin. DFT starts from a learned potential's guess (PET-MAD or PET-OMat) where that lies near the starting structure, and from the starting structure too where the guess goes far. A few collinear magnetic orders are tried wherever a moment survives, and the relaxation keeps the starting symmetry unless such an order lowers it. All this is at 0 K, for perfectly ordered crystals, without zero-point energy, spin–orbit coupling or a Hubbard U. VASP gives the energies, forces and stresses, and our own optimiser moves the atoms and the cell, with the stress corrected for the finite cutoff."}, "structure": {"cell": {"a": 4.17}, "sites": [["Ag", "4a", 0, 0, 0]], "relaxed_in": "rVV10", "starting_structure": "a measured one from the Crystallography Open Database", "before_relaxation": {"space_group": "Fm-3m", "cell": {"a": 4.086}, "sites": [["Ag", "4a", 0, 0, 0]]}}, "values": {"volume_Å3_per_atom": 18.13, "density_g_per_cm3": 9.88, "formation_energy_eV_per_atom": 0.0, "band_gap_eV": 0.0, "magnetic_order": "none"}, "measured": ["Measured at 293 K: a = 4.086 Å (Suh et al., Journal of Materials Science, 1988; COD 9013045). The relaxed volume is 6.3% larger."], "notes_on_the_results": {"notes": ["Relaxed Ag: space group Fm-3m, 1 atom in the primitive cell, 18.13 Å³ per atom, 9.88 g/cm³", "Neighbours: Ag has 12 Ag at 2.95 Å [cuboctahedron].", "Formation energy: 0.000 eV per atom, from fcc Ag (space group Fm-3m).", "Magnetism: no moments. No lower state came from starting with parallel spins.", "Band gap (rVV10): none, so it is a metal. The density of states at the Fermi level, averaged over about 0.1 eV, is 0.28 per eV per atom."]}, "run_times": {"this_calculation": ["VASP, rVV10 single point, 3 runs (1 atom, light settings): from 13 s (6×6×6 k-mesh, spin-polarised) to 18 s (13×13×13 k-mesh, spin-polarised) on 16 vCPUs (Intel Xeon), summing to 45 s.", "The learned potential PET-OMat, finite-difference Hessian to precondition DFT's relaxation, 2 runs (1 atom): 9 to 11 s each on 4 vCPUs (AMD EPYC).", "VASP, rVV10 relaxation, 2 runs (1 atom, 3 steps): 35 s (14×14×14 k-mesh) and 2.8 min (18×18×18 k-mesh) on 16 vCPUs.", "VASP, rVV10 single point with band energies (1 atom, 13×13×13 k-mesh, bands at 199 k-points): 17 s on 16 vCPUs (AMD EPYC).", "Together these used 71 vCPU-minutes."]}}